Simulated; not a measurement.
{"formula": "CaEuRh2In4", "space_group": "Amm2", "property": "electric field gradients and quadrupole couplings", "method": {"name": "r²SCAN", "program": "dft", "known_error": "In our tests on 74 crystals, none a known magnet or with a U, 83 quadrupole couplings lay typically 10% from the measured ones, but small ones can be far off, and in four salts with nearly degenerate d orbitals Fe's Mössbauer splittings were mostly 1.6 to 3 times too large."}, "notes": ["The gradients are for atoms at rest. Vzz is the tensor's principal value of largest size. A coupling is the size of eQVzz/h, for the isotope's tabulated quadrupole moment Q (Stone, IAEA, INDC(NDS)-0833, 2021). A site's number counts its element's sites in the structure's order.", "Spin–orbit coupling is left out, which can move the gradients at and beside Eu and In. In our tests it moved some heavy elements' by next to nothing, and Bi's in Bi₂Se₃ by over half.", "We haven't compared a gradient at Eu with measurement, so the known error doesn't cover it.", "The gradients are those of the magnetic state, whose order, uneven filling of the orbitals or slight distortion can give a site a gradient or an asymmetry that the structure's symmetry forbids. Where it makes a site's atoms differ, the largest is given. An NQR line leaves out the hyperfine field of that order, which would split it.", "The remaining notes are on the crystal's structure and ground state.", "r²SCAN puts Eu's filled 4f levels too high, which narrows the gap of a compound of divalent Eu or closes it, and its volume can be 5% too small. It also binds trivalent Eu too weakly, by about 0.6 eV for each Eu atom beyond its usual error, in our test against measurement.", "r²SCAN can choose the wrong magnetic order in a metal."], "caution": "Some of these results are doubtful; see the notes after them.", "values": {"sites": {"Ca": {"Vzz_1e21_V_per_m2": -3.05, "asymmetry": 0.87, "isotope": "43Ca", "quadrupole_coupling_size_MHz": 3.01, "highest_NQR_line_MHz": 0.593}, "Eu": {"Vzz_1e21_V_per_m2": 9.64, "asymmetry": 0.69, "isotope": "151Eu", "quadrupole_coupling_size_MHz": 211, "highest_NQR_line_MHz": 58.7}, "Rh1": {"Vzz_1e21_V_per_m2": 4.61, "asymmetry": 0.43}, "Rh2": {"Vzz_1e21_V_per_m2": 7.34, "asymmetry": 0.25}, "In1": {"Vzz_1e21_V_per_m2": 8.51, "asymmetry": 0.24, "Vzz_axis": "along c", "isotope": "115In", "quadrupole_coupling_size_MHz": 159, "highest_NQR_line_MHz": 26.3}, "In2": {"Vzz_1e21_V_per_m2": 6.98, "asymmetry": 0.76, "Vzz_axis": "at 68° to its shortest bond (to Rh)", "isotope": "115In", "quadrupole_coupling_size_MHz": 130, "highest_NQR_line_MHz": 20.7}}}, "structure": {"cell": {"a": 8.013, "b": 4.331, "c": 10.396}, "sites": [["Ca", "2a", 0, 0, 0], ["Eu", "2b", 0.5, 0, 0.1264], ["Rh", "2a", 0, 0, 0.2801], ["Rh", "2b", 0.5, 0, 0.8468], ["In", "4c", 0.1954, 0, 0.7128], ["In", "4c", 0.2993, 0, 0.4138]], "relaxed_in": "r²SCAN", "starting_structure": "a calculated one from the Open Quantum Materials Database"}, "ground_state": {"method": "r²SCAN", "program": "dft", "energy_above_hull_meV_per_atom": 2, "magnetic_order": "antiferromagnetic", "kind_of_order_is_decided_in_this_method": false}, "notes_on_the_results": {"notes": ["By Löwdin's projections, In1's p orbital along the axis of Vzz holds 0.69 electrons, and the two across it 0.73 each on average; In2's p orbital along the axis of Vzz holds 0.68 electrons, and the two across it 0.71 each on average. These counts move charge from anions to cations, so they compare only between sites with like neighbours, and to about 0.03 electron. In our tests an imbalance of under 0.2 electron followed the gradient poorly.", "At Ca, Eu, Rh1 and Rh2, a coarser mesh of k-points may change the gradient by up to a quarter, or by 0.04 × 10²¹ V/m² where it is small.", "Where the asymmetry is near 1, Vzz's sign and axis say little.", "The remaining notes are on the crystal's structure and ground state.", "The magnetic order is undecided, since the lowest states are too close to rank with confidence."]}, "run_times": {"this_property": ["r²SCAN single point with electric field gradients, 2 runs (16 atoms, spin-polarised): 1.7 min (288 k-points) and 2.8 min (576 k-points) on 16 vCPUs (Intel Xeon).", "r²SCAN single point (16 atoms, 288 k-points, spin-polarised): 85 s on 16 vCPUs (Intel Xeon).", "Together these used 94 vCPU-minutes."]}}